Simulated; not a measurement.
{"formula": "FeCoAlGe", "space_group": "F-43m", "property": "relaxed structure and formation energy", "method": {"name": "r²SCAN", "program": "dft", "known_error": "On magnetic metals in our tests, it missed measured formation enthalpies by 0.08 eV per atom and volumes by 2% on average. Its competing phases and elements may have used any of our builds. Put on one zero, their energies agreed within 0.13 meV per atom in nine of ten, but about one magnetic run in fifty ended in another state."}, "notes": ["A learned potential took the relaxation's first steps, and DFT finished it. No distortion of lower symmetry was looked for, except any that an order of spins or orbitals brings, so the crystal may be unstable against one.", "The hull is built from a list of measured and predicted phases of these elements, in the same method. Most of those were relaxed by a learned potential and then loosely by DFT, which in a few left the potential's cell as it was.", "In our tests the cohesive energies of 22 transition metals missed by 0.4 eV per atom on average, and a compound carries its elements' errors in proportion.", "The states at the Fermi level are averaged over about 0.1 eV.", "Our list of phases has no other structure of this formula, so none was compared.", "r²SCAN puts the magnetic metals Cr, Fe and Co too low in energy beside many of their compounds, so one that has been made can seem unstable, most of all where that element is among its competing phases. In our tests, the formation energies of CoSb, Co₂P, Zr₂Co, HfCo₂, FeGe, FeSi and Cr₃Si lay about 0.1 to 0.2 eV per atom above measured ones, but those of Pt's alloys with Cr or Fe (CrPt₃, FePt, FePt₃ and Fe₃Pt) lay about as far below.", "r²SCAN can give a metal moments that are too large, or that the real one lacks, and can choose the wrong order."], "caution": "Some of these results are doubtful; see the notes after them.", "structure": {"cell": {"a": 5.692}, "sites": [["Fe", "4a", 0, 0, 0], ["Co", "4b", 0.5, 0.5, 0.5], ["Al", "4c", 0.25, 0.25, 0.25], ["Ge", "4d", 0.75, 0.75, 0.75]], "relaxed_in": "r²SCAN", "before_relaxation": {"source": "a calculated one from the Alexandria database", "space_group": "F-43m", "cell": {"a": 5.72}, "sites": [["Fe", "4a", 0, 0, 0], ["Co", "4b", 0.5, 0.5, 0.5], ["Al", "4c", 0.25, 0.25, 0.25], ["Ge", "4d", 0.75, 0.75, 0.75]]}}, "values": {"formation_energy_eV_per_atom": -0.134, "energy_above_hull_meV_per_atom": 160, "cohesive_energy_eV_per_atom": 4.35, "band_gap_eV": 0.0, "states_at_fermi_level_per_eV_per_atom": 0.19, "unenhanced_sommerfeld_coefficient_mJ_per_K2_per_mol_of_atoms": 0.46, "density_g_per_cm3": 7.72, "volume_Å3_per_atom": 11.52, "magnetic_order": "antiferromagnetic", "kind_of_order_is_decided_in_this_method": true, "net_moment_μB_per_formula_unit": 0.0, "dimensions_of_bonding": 3, "is_polar": false, "nearest_neighbours_Å": {"Co–Al": 2.46, "Fe–Ge": 2.46}, "neighbours": {"Fe": "4 Ge at 2.46 Å, 4 Al at 2.46 Å and 6 Co at 2.85 Å", "Co": "4 Al at 2.46 Å, 4 Ge at 2.46 Å and 6 Fe at 2.85 Å", "Al": "4 Co at 2.46 Å, 4 Fe at 2.46 Å and 6 Ge at 2.85 Å", "Ge": "4 Fe at 2.46 Å, 4 Co at 2.46 Å and 6 Al at 2.85 Å"}, "lowest_mixture_of_other_formulas": [{"formula": "CoAl", "space_group": "Pm-3m", "share_of_atoms": 0.5, "formation_energy_eV_per_atom": -0.537, "structure_is_from": "the Materials Project"}, {"formula": "Fe3Ge", "space_group": "Pm-3m", "share_of_atoms": 0.333, "formation_energy_eV_per_atom": -0.075, "structure_is_from": "the Materials Project"}, {"formula": "Ge", "share_of_atoms": 0.167}], "energy_above_that_mixture_meV_per_atom": 160}, "notes_on_the_results": {"notes": ["The formation energy is relative to ferromagnetic bcc Fe, ferromagnetic fcc Co (lower in r²SCAN than its usual form), fcc Al and diamond Ge.", "In its magnetic order, a distortion strains the crystal by up to 1.8%, which is averaged out in the structure that is given.", "Its electrons could fill whole bands, but these overlap the next by at least 1.29 eV."]}, "run_times": {"relaxation_and_ground_state": ["The learned potential PET-OMat, first guess at the structure, which DFT may not use (4 atoms): 9 s on 4 vCPUs (AMD EPYC).", "r²SCAN single point, 11 runs: from 3 s (4 atoms, 6×6×6 k-mesh, spin-polarised) to 37 s (16 atoms, 256 k-points, spin-polarised, light settings) on 4 vCPUs (AMD EPYC), summing to 3.0 min.", "r²SCAN relaxation, 2 runs (4 atoms, 9×9×9 k-mesh, spin-polarised, 5 steps): 12 to 13 s each on 4 vCPUs (AMD EPYC).", "r²SCAN relaxation, 4 runs (spin-polarised): from 8 s (8 atoms, 400 k-points, 5 steps) to 12 s (4 atoms, 17×17×17 k-mesh, 4 steps) on 16 vCPUs (AMD EPYC), summing to 42 s.", "r²SCAN single point, 2 runs (spin-polarised, light settings): 53 s (4 atoms, 1,024 k-points) and 2.3 min (8 atoms, 512 k-points) on 4 vCPUs (AMD EPYC).", "r²SCAN single point with band energies (8 atoms, 972 k-points, bands at 233 k-points, spin-polarised): 17 s on 16 vCPUs (AMD EPYC).", "Together these used 43 vCPU-minutes."]}}